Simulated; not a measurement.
{"formula": "Ge", "crystal": "Ge", "space_group": "Fd-3m", "property": "how much a point defect lowers the lattice thermal conductivity", "of": {"defect": "Y on Ge's site", "site": "8a (0.125, 0.125, 0.125)", "charge": -1, "unpaired_electrons": 0, "guest's_distance_from_that_site_in_r²SCAN_Å": 0.97, "masses_amu": {"Y": 88.9, "Ge": 72.6}, "1e20_per_cm3_as_percent_of_the_atoms": 0.23}, "series": ["Defects on Ge's site in Ge, at a charge of −1, as scatterers of heat", "Y on Ge's site in Ge, at each charge, as a scatterer of heat", "Y on Ge's site in different crystals, at a charge of −1, as a scatterer of heat"], "method": {"programs": "VASP 6.6.1 for the forces, phono3py 4.13 for three-phonon scattering and the Boltzmann equation, FourPhonon 1.3 for four-phonon scattering, and our own scripts for the sum over the three lowest branches, isotope scattering (by Tamura's formula), relaxations, force constants and T-matrix", "steps": ["The defect's spin and starting structure were taken from a separate search of ours in VASP, among several structures.", "It was relaxed in r²SCAN in supercells of 64 and 216 sites, and from r²SCAN's structure in HSE06 and in PBEsol in 64, each at that method's own lattice constants, in a uniform background charge. Since one k-point can distort a defect in the small supercell, r²SCAN relaxed it there with 4 symmetric ones, and the force that one alone then leaves was taken out of the other two methods' relaxations. Its distances and stretching constants are given for the large supercell in r²SCAN, and for the small one in the other two.", "In each of those, force constants were calculated for the guest and its first neighbours, and for any far-moved or spin-bearing atoms and their neighbours, by moves of ±0.02 Å, with symmetry used for equivalent atoms. In r²SCAN's small supercell that was done for the nearest 20 atoms, out to about the second neighbours, and every method takes the outer ones' part from there. HSE06 and PBEsol take the change from the small supercell to the large one from r²SCAN. Further out, to about 11 Å, the change in the force constants comes from the defect's strain and the pure crystal's third-order constants.", "Each phonon's rate of scattering is the T-matrix's, which holds to all orders for one defect in an endless crystal (after Mingo and others, 2010). It's averaged over the defect's orientations, multiplied by the concentration, and added to the phonon's other rates. A rate that is given for a frequency is a weighted mean over the phonons within about 12% of it, each scaled to it as the fourth power (or within about 20% and as the square, for the pure crystal's). So near a sharp resonance it can be far from the rate at that very frequency. Mass and bonds interfere, so their separate parts don't add up to the whole. A resonance here is a frequency at which one scattering channel's phase shift rises through an odd multiple of π/2, where that channel scatters as strongly as it can. It may be sharp or very broad, and is counted only if the shift goes on by at least 0.1π before it falls back. The shifts are found with the crystal's spectrum smoothed over about 0.2% of its highest frequency, so a resonance that needs a sharper feature of that spectrum, such as a flat band's edge, isn't counted. In 200 tests on coarser grids of frequencies and wavevectors, 96% gave the same result within 3%. In the others the lowest resonance moved by up to 60%, or was found on only one grid.", "The pure crystal was relaxed in each method, at 0 K and with no thermal expansion. HSE06's was relaxed in r²SCAN with the hybrid's change in the forces and stress added, as found in a supercell of 64 atoms.", "Its harmonic force constants come from moving each atom by ±0.02 Å, in r²SCAN in a supercell of 216 atoms. HSE06's and PBEsol's are those, plus the method's own difference from r²SCAN in 64 atoms. Each supercell has one k-point, away from Γ, and a cutoff of 420 eV. The host's Ge has its d shell in the PAW core.", "Its third- and fourth-order constants were fitted to the forces in small, randomly shaken supercells, in r²SCAN and in PBEsol. HSE06 has no fit of its own. It takes r²SCAN's, with the third order multiplied by 1.01, the ratio of the two methods' cubic forces in one shaken supercell.", "The conductivity is the lattice's alone, with three-phonon, four-phonon and natural isotope scattering, and is a mean over directions unless one is named. Relaxation times were summed over a mesh of 29,791 wavevectors, except in the three lowest branches, which our own script summed over 6,000 distinct ones that crowd towards Γ. There the three- and four-phonon rates are interpolated, with the three-phonon ones near Γ calculated on meshes two and four times as fine. For longer waves than were calculated, both are taken to fall as the square of the frequency. What the full solution of the Boltzmann equation adds to the relaxation times' result was taken from a mesh of 9,261 wavevectors, and the tunnelling between branches was added."], "known_error": "This method missed our pass mark against measurements at 300 K. For 11 impurities that give few free carriers, r²SCAN's added thermal resistivity is typically off by a factor of 1.6, either way, where the mark was 1.5. The worst three are off by 2.5 to 3, and the conductivity itself typically by 22%. Of 21 pairs of their samples that differ clearly, 15 are in the right order. A twelfth impurity gave no result. It's much worse for dopants that give free carriers. For five in Si, 3C-SiC and GaN, the measured added resistivity is typically four times r²SCAN's, and can be far more, probably because the carriers' own scattering is left out. So these values aren't those of a crystal with that many free carriers. The change in the force constants is cut off beyond the nearest atoms, in every method alike. Against r²SCAN's own forces for a frozen sound wave, on ten dopants, that put the bonds' part of the scattering off by about 10% in the middle of the acoustic band, and by a typical factor of 1.5 (2.7 at worst) at the lowest frequencies tested, either way. Against published calculations of 12 defects, r²SCAN's added resistivity is within 40% for nine. For three shallow dopants it's about two to four times smaller than theirs, which we haven't explained."}, "results": {"r²SCAN": {"mean_conductivity_at_300_K_without_free_carriers_W_per_m_K": {"pure": 57.9, "1e17 per cm³": 57.4, "1e18 per cm³": 54.6, "1e19 per cm³": 42.4, "1e20 per cm³": 19.2, "1e21 per cm³": 5.38}, "defects_per_cm3_that_lower_it_by": {"a tenth": 2.1e+18, "half": 3.8e+19}, "with_1e20_defects_per_cm3": {"fall_at_300_K_percent": 67, "added_thermal_resistivity_at_300_K_m_K_per_kW": 35, "conductivity_at_300_K_with_part_of_the_scattering_W_per_m_K": {"the change of mass alone": 56.8, "the change of the bonds alone": 19.3}, "other_conductivities_W_per_m_K": {"at 200 K": {"pure": 90.7, "with_defects": 23.9}, "at 400 K": {"pure": 42.4, "with_defects": 16.3}, "at 600 K": {"pure": 27.0, "with_defects": 12.6}, "with boundaries that limit free paths to 20 nm, at 300 K": {"pure": 8.64, "with_defects": 5.45}, "with boundaries that limit free paths to 100 nm, at 300 K": {"pure": 19.9, "with_defects": 8.8}, "with boundaries that limit free paths to 1000 nm, at 300 K": {"pure": 37.5, "with_defects": 12.1}}, "below_which_half_of_the_heat_is_carried_by_relaxation_times_at_300_K": {"frequency_THz": {"pure": 1.7}, "free_path_nm": {"pure": 270}}, "mean_scattering_rates_of_phonons_at_300_K_per_ns": {"0.5 THz": {"by_their_mass_alone": 0.00055, "in_the_pure_crystal": 0.72}, "1 THz": {"by_their_mass_alone": 0.01, "in_the_pure_crystal": 3.2}, "1.5 THz": {"by_their_mass_alone": 0.079, "in_the_pure_crystal": 8.7}, "2 THz": {"by_their_mass_alone": 0.72, "in_the_pure_crystal": 21}, "3 THz": {"by_their_mass_alone": 1.4, "in_the_pure_crystal": 58}, "4 THz": {"by_their_mass_alone": 0.56, "in_the_pure_crystal": 55}}}, "lowest_resonance": {"frequency_THz": 1.0}, "the_guest's_neighbours": [{"to": "3 Ge", "distance_Å": 2.83, "stretching_constant_eV_per_Å2": 5.2}, {"to": "1 Ge", "distance_Å": 2.98, "stretching_constant_eV_per_Å2": 4.1}], "Ge's_neighbours_in_the_pure_crystal": [{"to": "4 Ge", "distance_Å": 2.46, "stretching_constant_eV_per_Å2": 6.8}], "principal_stiffnesses_against_moving_that_atom_alone_eV_per_Å2": {"Y": [4.2, 4.2, 10.2], "Ge in the pure crystal": [11.7, 11.7, 11.7]}}, "HSE06": {"mean_conductivity_at_300_K_without_free_carriers_W_per_m_K": {"pure": 63.6, "1e17 per cm³": 63.1, "1e18 per cm³": 59.9, "1e19 per cm³": 46.3, "1e20 per cm³": 21.2, "1e21 per cm³": 6.08}, "defects_per_cm3_that_lower_it_by": {"a tenth": 2.1e+18, "half": 3.8e+19}, "with_1e20_defects_per_cm3": {"fall_at_300_K_percent": 67, "added_thermal_resistivity_at_300_K_m_K_per_kW": 32, "conductivity_at_300_K_with_part_of_the_scattering_W_per_m_K": {"the change of mass alone": 62.3, "the change of the bonds alone": 21.4}, "other_conductivities_W_per_m_K": {"at 200 K": {"pure": 99.6, "with_defects": 26.7}, "at 400 K": {"pure": 46.5, "with_defects": 17.9}, "at 600 K": {"pure": 29.7, "with_defects": 13.8}, "with boundaries that limit free paths to 20 nm, at 300 K": {"pure": 8.86, "with_defects": 5.58}, "with boundaries that limit free paths to 100 nm, at 300 K": {"pure": 20.7, "with_defects": 9.03}, "with boundaries that limit free paths to 1000 nm, at 300 K": {"pure": 39.8, "with_defects": 12.5}}, "below_which_half_of_the_heat_is_carried_by_relaxation_times_at_300_K": {"frequency_THz": {"pure": 1.7}, "free_path_nm": {"pure": 320}}, "mean_scattering_rates_of_phonons_at_300_K_per_ns": {"0.5 THz": {"by_their_mass_alone": 0.00053, "in_the_pure_crystal": 0.64}, "1 THz": {"by_their_mass_alone": 0.0099, "in_the_pure_crystal": 2.8}, "1.5 THz": {"by_their_mass_alone": 0.074, "in_the_pure_crystal": 8.0}, "2 THz": {"by_their_mass_alone": 0.68, "in_the_pure_crystal": 18}, "3 THz": {"by_their_mass_alone": 1.5, "in_the_pure_crystal": 58}, "4 THz": {"by_their_mass_alone": 0.71, "in_the_pure_crystal": 53}}}, "lowest_resonance": {"frequency_THz": 1.1}, "the_guest's_neighbours": [{"to": "3 Ge", "distance_Å": 2.82, "stretching_constant_eV_per_Å2": 5.3}, {"to": "1 Ge", "distance_Å": 2.98, "stretching_constant_eV_per_Å2": 4.1}], "Ge's_neighbours_in_the_pure_crystal": [{"to": "4 Ge", "distance_Å": 2.46, "stretching_constant_eV_per_Å2": 7.2}], "principal_stiffnesses_against_moving_that_atom_alone_eV_per_Å2": {"Y": [4.3, 4.3, 10.3], "Ge in the pure crystal": [12.1, 12.1, 12.1]}}, "PBEsol": {"no_result": "Relaxed in PBEsol with one k-point, it left r²SCAN's structure, so it was relaxed again with 4 symmetric ones. Its force constants, which have one k-point, then leave a distortion unstable, along which it gains under 1 meV with the symmetric ones. So that is probably the single k-point's doing, and no harmonic scattering rates can be given."}}, "structure": {"host": {"cell_in_Å": {"r²SCAN": {"a": 5.68}, "HSE06": {"a": 5.675}, "PBEsol": {"a": 5.701}}, "sites_in_r²SCAN": [["Ge", "8a", 0.125, 0.125, 0.125]], "origin_choice": 2, "starting_structure": "a measured one from the Crystallography Open Database"}, "the_guest's_place_in_r²SCAN_as_fractions_of_the_cell": [0.223, 0.027, 0.223], "nearby_atoms_in_r²SCAN_in_Å_from_the_guest_with_x_along_a_and_y_in_the_plane_of_a_and_b": [["Y", 0.0, 0.0, 0.0], ["Ge", 0.81, 1.92, -1.92], ["Ge", -1.92, 1.92, 0.82], ["Ge", -1.92, -0.81, -1.92], ["Ge", 1.72, -1.72, 1.72], ["Ge", -0.66, -2.29, 2.29], ["Ge", 2.29, -2.29, -0.66], ["Ge", 2.29, 0.66, 2.29], ["Ge", -0.62, 3.42, 2.28], ["Ge", -0.62, -2.28, -3.42], ["Ge", -3.42, -2.28, -0.62], ["Ge", -3.42, 0.62, 2.28], ["Ge", 2.28, 3.42, -0.62], ["Ge", 2.28, 0.62, -3.42], ["Ge", 3.71, -0.82, -2.03], ["Ge", 3.71, 2.03, 0.82], ["Ge", 0.82, 2.03, 3.71], ["Ge", 0.82, -3.71, -2.03], ["Ge", -2.03, -0.82, 3.71], ["Ge", -2.03, -3.71, 0.82]]}, "notes": {"on all the methods": ["These values are for this defect alone, spread at random, with no clusters or precipitates. The higher concentrations may be far more than the crystal can dissolve.", "A charged defect comes with free carriers or with other defects that balance its charge, and their own scattering is left out, as is any heat that carriers conduct. For a shallow dopant, the free carriers can scatter more than the dopant does.", "In r²SCAN the guest has moved 1.0 Å off the site of the Ge that it replaces, so it isn't a plain substitution.", "Spin–orbit coupling is left out.", "In r²SCAN, the added resistivity at 1e20 per cm³ changes by 2.7% without the finest mesh of wavevectors, by relaxation times, and by 1.9% if the second neighbours' own force constants come from the strain alone.", "In the small supercell, one k-point leaves a force of up to 0.15 eV/Å in r²SCAN on the structure that was relaxed with several. So the defect feels its periodic images strongly there, and the other methods' differences from r²SCAN are less sure.", "The pure crystal's band gap closes, or nearly so, at Γ in PBEsol. The supercells' k-points avoid Γ, and have a gap.", "The pure crystal's own force constants and scattering rates were calculated once beforehand, in 178 core-hours, which the runs below leave out.", "VASP prints its BRMIX warning once in a charged cell's first, rough run, since that starts from neutral atoms' density. That one is harmless."], "on r²SCAN": ["Harmonic force constants describe that poorly, so these values are rough.", "Left free, it lost some of the symmetry of r²SCAN's structure in the small supercell, but gained only 3 meV by that. The single k-point lacks that symmetry too and is the likely cause, so it was relaxed again with the symmetry held, and that is the structure used."], "on HSE06": ["Harmonic force constants describe that poorly, so these values are rough.", "Left free, it lost some of the symmetry of r²SCAN's structure in the small supercell, but gained under 1 meV by that. The single k-point lacks that symmetry too and is the likely cause, so it was relaxed again with the symmetry held, and that is the structure used."]}, "run_times": ["r²SCAN relaxation in VASP, 3 runs (64 to 216 atoms): 663 to 933 s each on 32 vCPUs (AMD EPYC, Intel Xeon).", "r²SCAN relaxation in VASP (64 atoms): 90 s on 16 vCPUs (AMD EPYC).", "r²SCAN force constants in VASP (64 atoms): 1,745 s on 16 vCPUs (AMD EPYC).", "the change in the force constants, and the supercell's stability, 8 runs: 1 to 3 s each on 4 vCPUs (AMD EPYC, Intel Xeon).", "r²SCAN force constants in VASP, 5 runs (216 atoms): 793 to 2,055 s each on 32 vCPUs (AMD EPYC, Intel Xeon).", "the change in the force constants, matched between the supercells, 2 runs: 1 s each on 4 vCPUs (Intel Xeon).", "the T-matrix, and the Boltzmann equation in phono3py, 2 runs: 304 to 326 s each on 16 vCPUs (Intel Xeon).", "the scattering's phase shifts, for any resonances, 2 runs: 69 to 105 s each on 16 vCPUs (AMD EPYC, Intel Xeon).", "HSE06 relaxation in VASP, 2 runs (64 atoms): 535 to 725 s each on 16 vCPUs (AMD EPYC).", "HSE06 force constants in VASP, 2 runs (64 atoms): 612 to 2,139 s each on 16 vCPUs (AMD EPYC).", "PBEsol relaxation in VASP, 5 runs (64 atoms): 52 to 295 s each on 16 vCPUs (AMD EPYC).", "PBEsol force constants in VASP, 5 runs (64 atoms): 245 to 1,264 s each on 16 vCPUs (AMD EPYC, Intel Xeon).", "PBEsol relaxation in VASP, 4 runs (64 atoms): 194 to 645 s each on 32 vCPUs (AMD EPYC, Intel Xeon)."]}